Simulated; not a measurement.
{"formula": "Mg2ZnSeS2", "space_group": "Cmc2_1", "property": "point defect", "of": {"defect": "N on S's site"}, "method": {"name": "HSE06 supercell at one k-point, with the atoms held where r²SCAN left them after a search in PBEsol, and corrected for its size", "program": "VASP 6.6.1, with our DFT code for the band gap and the permittivities, and pydefect 0.10.1 for the correction", "known_error": "Only two deep acceptors' levels were checked, which were 0.06 and 0.13 eV deeper than measured; it binds localised holes less deeply than our study in r²SCAN, by up to 2 eV in the widest gaps."}, "notes": ["Charges from +3 to −1 were calculated, in a supercell of 48 atoms whose images lie 9.6 Å apart. There, at one mean-value k-point, away from Γ, VASP relaxed 24 defect structures with PBEsol, and then, with r²SCAN, the best at each charge that the defect held. A relaxation stops, often at its first step in the second functional, once it is predicted to gain under 4 meV more in the first or 8 meV in the second, and that gain is counted. One that runs out of steps may have up to 50 meV left. The size correction (after Kumagai and Oba) uses a static permittivity of 7.0 to 7.6 by axis.", "VASP then ran HSE06 on six of the defect's structures and on the perfect cell, with the atoms held. Those are the states that were stable in r²SCAN or might become so, and the hybrid hasn't tested any other charge. The valence-band top is the perfect cell's highest level, moved by r²SCAN's step from its k-point to the true top, and the gap of 3.8 eV is HSE06's by our DFT code.", "Only the nearest neighbours are listed, so longer bonds may be left out.", "The remaining notes are on the crystal's structure and ground state.", "The gap in r²SCAN is typically 20 to 30% too narrow, by our tests."], "caution": "Some of these results are doubtful; see the notes after them.", "values": {"host_band_gap_eV": 3.81, "stable_charges": [3, 0, -1], "transition_levels": [{"charges": "+3/0", "above_valence_band_eV": 0.38, "below_conduction_band_eV": 3.43}, {"charges": "0/-1", "above_valence_band_eV": 0.71, "below_conduction_band_eV": 3.1}]}, "structure": {"cell": {"a": 11.991, "b": 6.971, "c": 6.532}, "sites": [["Mg", "8b", 0.1706, 0.1625, 0], ["Zn", "4a", 0, 0.3251, 0.4845], ["Se", "4a", 0, 0.3421, 0.8607], ["S", "8b", 0.163, 0.1692, 0.3759]], "relaxed_in": "r²SCAN", "starting_structure": "a calculated one from the Alexandria database"}, "ground_state": {"method": "r²SCAN", "program": "our DFT code", "energy_above_hull_meV_per_atom": 36, "magnetic_order": "none"}, "notes_on_the_results": {"notes": ["As the Fermi level rises through the gap, the defect's charge goes from +3 to 0, then −1. (+3/0) lies 0.38 eV above the valence-band top and 3.43 eV below the conduction-band bottom. It takes more than one electron at once (negative U), and there the charge +2 lies 0.33 eV higher and +1 lies 0.25 eV higher. (0/−1) lies 0.71 eV above the valence-band top and 3.10 eV below the conduction-band bottom.", "Counting from the valence-band top, the study from r²SCAN's energies, in the same gap, has (+3/0) unsettled at 0.15 eV; (0/−1) at 1.06 eV. That study's energy at a charge of 0 isn't plain r²SCAN's, whose self-interaction tends to spread a carrier. The trapped hole's energy is taken from its orbital, as calculated in the same structure without that carrier.", "At a charge of −1, it has 1 Zn at 1.95 Å and 3 Mg at 2.02 Å, where S had 1 Zn at 2.35 Å and 3 Mg at 2.45 Å. At a charge of 0, with one unpaired electron and 75% of the atoms' spin on one N, it has 1 Zn at 2.00 Å and 3 Mg at 2.15 Å, where S had 1 Zn at 2.35 Å and 3 Mg at 2.45 Å. At a charge of +3, it has 1 S at 1.71 Å, 1 Zn at 1.98 Å and 2 Mg at 2.14 Å, where S had 1 Zn at 2.35 Å and 3 Mg at 2.45 Å (of which 1 Mg is now 3.84 Å away), and lies 0.9 Å off the site, and one S atom has moved 2.2 Å towards the defect's site, and one S and one Se have formed a bond of 2.31 Å.", "At a charge of +2, HSE06 leaves a force of 0.9 eV/Å, net of any in the perfect cell, on an atom of a localised state that misses being stable by 0.33 eV, so that state might gain up to some tenths of an eV by relaxing. With self-interaction taken out, the study in r²SCAN traps a hole 1.06 eV from the valence-band top, at a charge of 0. Methods can differ by half an eV or more on such a carrier, even on one structure.", "In the study in r²SCAN, the last hole at a charge of +3 is bound hardly more deeply, if at all, than one that traps itself in the perfect crystal, which gains 0.20 eV with its self-interaction avoided. So it may belong or pass to the host, and that charge may not be stable. HSE06 often makes so wide a gap too narrow, by a few tenths of an eV or, in the widest, by over 2 eV, so levels may lie further from one edge or both than is given, and one just inside the true gap may be missed."]}, "run_times": {"this_property": ["Our DFT code, r²SCAN single point (12 atoms, 36 k-points): 14 s on 4 vCPUs (Intel Xeon Platinum 8259CL).", "Our DFT code, HSE06 single point (12 atoms, 3×3×3 k-mesh): 29 s on 16 vCPUs (AMD EPYC).", "Our DFT code, r²SCAN single point with band energies (12 atoms, 105 k-points, bands at 4 k-points): 11 s on 4 vCPUs (Intel Xeon 6975P-C).", "Our DFT code, r²SCAN DFPT Γ-point phonons, permittivity and Born charges with their ground state (12 atoms, 36 k-points, further k-points of its own for the field's response): 39 s on 16 vCPUs (AMD EPYC).", "pydefect, finite-size charge corrections, 39 runs: 1 to 4 s each on 4 vCPUs, summing to 93 s.", "Its runs, timed or not, include those on the perfect crystal, and the semilocal search for the defect's structures."]}}